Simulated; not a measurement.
{"formula": "ZrPdAl", "space_group": "Pnma", "property": "electric field gradients and quadrupole couplings", "method": {"name": "r²SCAN", "program": "our DFT code", "known_error": "In our tests on 74 crystals, none a known magnet or with a U, 83 quadrupole couplings lay typically 10% from the measured ones, but small ones can be far off, and in four salts with nearly degenerate d orbitals Fe's Mössbauer splittings were mostly 1.6 to 3 times too large."}, "notes": ["The gradients are for atoms at rest. Vzz is the tensor's principal value of largest size. A coupling is the size of eQVzz/h, for the isotope's tabulated quadrupole moment Q (Stone, IAEA, INDC(NDS)-0833, 2021).", "The gradient at Pd is what is left of large parts that cancel. In our repeats of gradients over 0.3 × 10²¹ V/m² that passed our other checks, our DFT code's and VASP's sizes differed by over a quarter at 3 of 36 sites of Pd and 12 of 55 of Pt.", "The gradients are those of the magnetic state, whose order, uneven filling of the orbitals or slight distortion can give a site a gradient or an asymmetry that the structure's symmetry forbids. Where it makes a site's atoms differ, the largest is given. An NQR line leaves out the hyperfine field of that order, which would split it."], "caution": "Some of these results are doubtful; see the notes after them.", "values": {"sites": {"Zr": {"Vzz_1e21_V_per_m2": -3.05, "asymmetry": 0.04, "isotope": "91Zr", "quadrupole_coupling_size_MHz": 13.0, "highest_NQR_line_MHz": 3.89}, "Pd": {"Vzz_1e21_V_per_m2": -5.42, "asymmetry": 0.09, "isotope": "105Pd", "quadrupole_coupling_size_MHz": 86.4, "highest_NQR_line_MHz": 25.9}, "Al": {"Vzz_1e21_V_per_m2": 0.82, "asymmetry": 0.27, "Vzz_axis": "at 64° to its shortest bond (to Pd)", "isotope": "27Al", "quadrupole_coupling_size_MHz": 2.92, "highest_NQR_line_MHz": 0.864}}}, "structure": {"cell": {"a": 6.794, "b": 4.07, "c": 7.629}, "sites": [["Zr", "4c", 0.0118, 0.25, 0.1839], ["Pd", "4c", 0.1522, 0.25, 0.5688], ["Al", "4c", 0.2817, 0.25, 0.8869]], "relaxed_in": "r²SCAN", "starting_structure": "a calculated one from the Open Quantum Materials Database"}, "ground_state": {"method": "r²SCAN", "program": "our DFT code", "energy_above_hull_meV_per_atom": 58, "magnetic_order": "ferromagnetic"}, "notes_on_the_results": {"notes": ["By Löwdin's projections, Al's p orbital along the axis of Vzz holds 0.82 electrons, and the two across it 0.86 each on average. These counts move charge from anions to cations, so they compare only between sites with like neighbours, and to about 0.03 electron. In our tests an imbalance of under 0.2 electron followed the gradient poorly.", "At Zr and Pd, a coarser mesh of k-points may change the gradient by up to a quarter, or by 0.04 × 10²¹ V/m² where it is small.", "The remaining notes are on the crystal's structure and ground state.", "The crystal lies 58 meV per atom above another structure of this formula, one built by analogy with a form of ZrPtAl, in space group P-62c.", "DFT often gives a metal weak moments that the real one lacks, so this one's may not be real."]}, "run_times": {"this_property": ["Our DFT code, r²SCAN single point with electric field gradients, 2 runs (12 atoms, spin-polarised): 16 s (450 k-points) and 25 s (896 k-points) on 16 vCPUs (AMD EPYC).", "Our DFT code, r²SCAN single point (12 atoms, 450 k-points, spin-polarised): 19 s on 16 vCPUs (AMD EPYC).", "Together these used 16 vCPU-minutes."]}}